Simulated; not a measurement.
{"fragment": "CHCC(O)CCHCHC", "formula": "C7H3O", "face": "Ir(111)", "about": "Part of a network of reactions for the thermal atomic layer deposition of Ir on itself. The slab was cut from the crystal at rev-vdW-DF2's lattice (a = 3.859 Å), and is 11.1 Å thick, with its lowest 67% of atoms held. In rev-vdW-DF2's tests of this slab with Cl, CO and an adatom, a finer k-mesh than the energies' moved an energy of adsorption by up to 0.02 eV (1.0%), a wider cell (where the site was the same) by 0.05 eV (2.3%), and more held layers by 0.06 eV (2.9%), where the percentages are of those energies' mean size.", "method": "Plane-wave PAW DFT. rev-vdW-DF2 made the structures and vibrations, from starts that learned potentials proposed, and r²SCAN+rVV10, optB88-vdW and RPBE are single points on those structures. optB88-vdW is close kin to rev-vdW-DF2, so their agreement shows little, and RPBE has no dispersion, so it binds large fragments too weakly. A star marks what is adsorbed. Each fragment is alone in its cell on a clean face, where a film that grows is crowded and rough. Energies are electronic, with no zero-point energy unless they say so. The slab is Ir96, with its lowest 64 atoms held, in a cell of 1.03 nm² by 27.5 Å, with a dipole correction. Its k-mesh is 2×2 shifted for structures and 3×3 shifted for energies, which are extrapolated from a Gaussian smearing of 0.2 eV. Each energy had a search for lower electronic states. rev-vdW-DF2's also tested for a magnet, and the other methods have spin only where it found one. Free molecules and solids were relaxed in rev-vdW-DF2 too, in cells and meshes of their own, and each method has one cutoff for them and the slab. Atoms count as bonded within 1.22 times the sum of their covalent radii plus 0.1 Å, and hollows of different stacking aren't told apart. Wavenumbers are with the slab held still, so by the reduced mass the stretch of a bond to one of its atoms is too low, by up to about half where that atom is much the lighter.", "search": "The learned potential PET-MAD relaxed 112 starts, which were made by docking it at random sites. It then tried 96 changes to the lowest. Another learned potential relaxed 144 more starts. DFT relaxed 4 of the proposed structures.", "known_errors": ["Against 9 binding energies of H, O and small molecules on Ru, Rh and Ir, derived from measurements, the mean absolute error was 0.33 eV (29% of the mean size) in rev-vdW-DF2, 0.49 (43%) in r²SCAN+rVV10, 0.33 (29%) in optB88-vdW and 0.29 (25%) in RPBE. In rev-vdW-DF2, all of them were too strong. RPBE's error is mostly that of NH₃ and two alkanes, which it binds too weakly or not at all. In rev-vdW-DF2, 7 differences between them of over 0.2 eV (0.61 on average) were 25% off, and 100% had the right sign. So rev-vdW-DF2 missed our pass mark (0.2 eV and 25%, with differences under 50% off and 85% right in sign). Trends between faces are barely tested. No measured case had a halogen, a precursor or a large ligand, or was on Mo or a compound.", "A random 75 early fragments were searched again, about three times as hard and from another seed. In rev-vdW-DF2 that found a state over 0.1 eV lower (3% of a mean formation energy) in 6 of them, by at most 0.8 eV. The larger ones among them had had about 50 to 65 starts on PET-MAD, where later ones have 112."], "first_starts_that_became_something_else_on_PET-MAD": {"CHCCCCHCHC* + O*": 4, "cyclo[C(CH)C(O)CCHCHC]*": 3, "cyclo[C(C(CCH)(O))CCHCH]*": 2, "cyclo[C(O)CCHCCHCHC]*": 2, "others": 4}, "formation_energy_eV": {"reaction": "7 CH4(g) + H2O(g) → CHCC(O)CCHCHC* + 13.5 H2(g)", "rev-vdW-DF2": 7.68, "r²SCAN+rVV10": 8.5, "optB88-vdW": 7.79, "RPBE": 10.15, "range": "2.47 eV, 29% of their mean size (0.82 eV without RPBE)", "signs": "agree"}, "in_rev-vdW-DF2": {"bonded": "C to 3 Ir; C to 1 Ir (×2); C to 2 Ir (×2)", "bonds_to_the_slab_Å": {"C1–Ir(s)": [1.99, 2.02, 2.08], "C2–Ir(s)": [2.31], "C6–Ir(s)": [2.01], "C9–Ir(s)": [2.05, 2.16], "C10–Ir(s)": [2.03, 2.22]}, "own_bonds_Å": {"C1–C2": 1.44, "C2–C4": 1.45, "C4–C6": 1.37, "C6–C7": 1.5, "C7–O8": 1.22, "C7–C9": 1.5, "C9–C10": 1.41}, "bader_charge_e": -0.83, "bader_charges_e": {"C1": -0.38, "C2": -0.05, "C4": 0.01, "C6": -0.17, "C7": 1.0, "O8": -1.06, "C9": -0.23, "C10": -0.2}, "work_function_eV": {"clean": 5.75, "with_it": 5.65}, "d_band_centre_of_the_bonded_atoms_when_clean_eV": -2.13, "largest_move_of_a_slab_atom_Å": 0.15, "wavenumbers_cm-1": "62 149 187 269 280 304 332 350 382 393 470 500 532 589 648 697 761 807 819 881 911 981 1061 1075 1175 1240 1311 1315 1468 1645 3030 3037 3042", "poses_and_their_eV_above_it_on_the_structures_mesh": [["C to 3 Ir; C to 1 Ir (×2); C to 2 Ir (×2)", 0.0], ["C to 3 Ir; C to 1 Ir (×2); C to 2 Ir (×3)", 0.07], ["C to 3 Ir; C to 1 Ir; C to 2 Ir (×2)", 0.08], ["C to 3 Ir; C to 1 Ir; C to 2 Ir (×3)", 0.14]], "structure_Å": "C1 0.00 0.00 1.27; C2 0.84 -0.60 2.26; H3 1.45 0.09 2.86; C4 0.67 -1.94 2.80; H5 0.92 -2.09 3.86; C6 0.30 -3.04 2.06; C7 0.19 -4.39 2.69; O8 0.12 -4.60 3.89; C9 0.19 -5.50 1.68; C10 -0.46 -6.75 1.72; H11 -1.05 -7.11 2.57; Ir(s) -1.37 -0.76 0.05; Ir(s) 1.52 -0.75 0.05; Ir(s) 0.06 1.66 0.11; Ir(s) 0.07 -3.06 0.06; Ir(s) 1.46 -5.46 0.08; Ir(s) -1.33 -5.45 0.15; Ir(s) 0.07 -7.86 0.10"}, "run_times": ["a search for a fragment's poses with the learned potential PET-MAD (107 atoms): 1,203 s on 16 vCPUs (AMD EPYC).", "relaxations with a learned potential, and not DFT (107 atoms): 21 s on one shared H100.", "rev-vdW-DF2 relaxation of a slab, 5 runs (96 to 107 atoms): 58 to 251 s each on 16 vCPUs (AMD EPYC).", "rev-vdW-DF2 single point on a slab, with a search for lower electronic states, 4 runs (96 to 107 atoms): 30 to 690 s each on 16 vCPUs (AMD EPYC).", "r²SCAN+rVV10 single point on a slab, with a search for lower electronic states, 2 runs (96 to 107 atoms): 206 to 408 s each on 16 vCPUs (AMD EPYC).", "optB88-vdW single point on a slab, with a search for lower electronic states, 2 runs (96 to 107 atoms): 52 to 123 s each on 16 vCPUs (AMD EPYC).", "RPBE single point on a slab, with a search for lower electronic states, 2 runs (96 to 107 atoms): 39 to 92 s each on 16 vCPUs (AMD EPYC).", "rev-vdW-DF2 force constants of an adsorbate by finite differences in the DFT code, 2 runs (107 atoms): 1,015 to 1,114 s each on 16 vCPUs (AMD EPYC)."]}